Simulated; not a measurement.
{"subject": "Segregation of F as an interstitial to the coincidence interface of Al-terminated θ-CuAl2(001) with N-terminated WC-type TaN(0001)", "series": ["Guests as interstitials at the coincidence interface of Al-terminated θ-CuAl2(001) with N-terminated WC-type TaN(0001), in which the guest changes", "F as an interstitial at the interfaces of CuAl2 (θ phase), in which the other material or the faces that meet changes"], "method": "Plane-wave PAW r²SCAN, at a cutoff of 570 eV, with no spin–orbit coupling, zero-point energy or entropy. The periodic cell has 210 sites and one guest for every 1.08 nm² of the interface, 8.5 Å from its images. Its size is fixed, and its second interface, whose atoms are held, is 13.8 Å away across the CuAl2. The learned potential PET-MAD proposed forms at the interface from 66 starts. r²SCAN relaxed 7 of those forms, mostly the likeliest to be lowest. The perfect crystal, in a cell of 96 sites, was searched likewise. The potential also started the guest on the host's sites, with that atom pushed into a hole or onto the face, and in further holes. Forms that DFT found lower from those are included. Throughout, the perfect crystal included, the guest is an added atom. It may prefer another sort of site, which isn't compared here. A guest beside a vacancy wasn't tried, and a large one may lie lower there. Nor was it tried on the sites of the TaN or inside that, where it may lie lower. Relaxations ran to 0.015 eV/Å, looser than the program's default, on 4 k-points with a Gaussian smearing of 0.25 eV. Each energy is a single point on 24 k-points, at a smearing of 0.15 eV, with a search for lower electronic states, extrapolated to no smearing. In those the program solves a few k-points and interpolates to the rest, which isn't its default, and the search's trials take a coarser mesh. The other cells' meshes are about as dense. The other methods are such single points on r²SCAN's lowest structures, scaled to their own volume of CuAl2: PBEsol (510 eV, lengths × 1.0011) and RPBE (510 eV, lengths × 1.0199). Neighbours are an element's atoms up to 1.25 times as far as its nearest. A Bader charge is left out where the program warned that the basins are ill-defined. A segregation energy is a form's energy less that of the guest's lowest form in the perfect crystal, so a negative one means that the interface binds it. Whether the guest would dissolve or precipitate isn't tested.", "known_errors": "In our tests on 6 cases at interfaces, twice the area moved the lowest segregation energy by 0.04 eV on average (8% of the mean size, and at most 0.11 eV), and the change in the work of separation by 0.07 eV on average (8% of the mean size, and at most 0.18 eV). Harder searches on other potentials found a form over 0.05 eV lower, in the bulk or at the interface, in none of 20 random cases, and on the faces in 4 of 20. None of those tests had a compound wire or SiO2. An added guest in a conducting compound has many forms. ", "lab_check": "Too few measurements could be compared to pass or fail our segregation energies at interfaces. Against the only one, a loosely measured enthalpy at Al's interface with Al₂O₃, r²SCAN bound the guest too weakly, by 57% of the measured size.", "clean_interface": {"method": "r²SCAN", "surface_cells_of_wire_and_partner": [3, 15], "angle_between_their_shortest_lattice_vectors_deg": 15.0, "wire_strain_percent": 0, "partner_principal_strains_percent": [0.1, -3.7], "wire_thickness_A": 13.8, "partner_thickness_A": 9.8, "wire_atoms_in_a_full_layer": 18, "wire_atoms_added_at_the_interface": 15, "wires_outer_layers": [{"atoms": 14, "spacing_from_the_partners_first_layer_A": 1.09}], "pairs_across_the_interface": {"Al-N": {"shortest_A": 1.87, "within_2.3_A": {"pairs_per_nm2": 38.9, "mean_A": 1.99}}, "Al-Ta": {"shortest_A": 2.94, "within_3.49_A": {"pairs_per_nm2": 38.9, "mean_A": 3.05}}, "Cu-N": {"shortest_A": 3.08}}, "work_of_separation_J_m2": 5.45, "parted_face": "The faces keep the interface's own arrangement or number of atoms, so they aren't both perfect.", "work_of_parting_one_layer_within_the_wire_J_m2": 2.54, "found_by": "learned potentials' searches over translations and the number of the wire's formula units, with the lowest forms relaxed in r²SCAN. The orientation and termination were chosen, and the interface was kept sharp.", "antisites": "The clean interface already has Cu on or near sites of the crystal's Al (2.6 to 3.2 Å from the plane) and Al on a site of the crystal's Cu (3.6 Å from the plane). Sites here are named by their atoms in the clean cell. So a guest or vacancy in such an atom's place is really on the other sublattice, and its binding includes that antisite's removal, while the other element in its place restores the crystal's order."}, "doubts": ["Some of these results are doubtful; see the notes after them."], "in_the_perfect_crystal": [{"form": "interstitial", "r²SCAN": {"nearest_site_of_the_clean_cell_A": 1.35, "guest_to_neighbours_A": {"Al": [1.77, 1.77]}, "guest_Voronoi_volume_A3": 12.7, "largest_move_of_the_host_A": 0.42, "guest_Bader_charge_e": -1.06}}, {"form": "interstitial", "r²SCAN": {"nearest_site_of_the_clean_cell_A": 1.43, "guest_to_neighbours_A": {"Al": [1.81, 1.81], "Cu": [2.35, 2.35]}, "guest_Voronoi_volume_A3": 11.2, "largest_move_of_the_host_A": 0.38, "guest_Bader_charge_e": -1.05, "above_the_lowest_eV": 1.2}}], "at_the_interface": [{"form": "interstitial, with an atom of Al pushed out of its site, 1.5 Å from the plane", "such_places_per_nm2": 0.93, "r²SCAN": {"site_without_the_guest": {"neighbours": "3 N at a mean 2.00 Å and 9 Al at a mean 2.90 Å", "Voronoi_volume_A3": 12.6}, "guest_to_the_pushed_atom_A": 4.52, "guest_off_that_site_A": 1.76, "guest_to_neighbours_A": {"Al": [1.9, 1.97, 2.03]}, "guest_Voronoi_volume_A3": 13.7, "largest_move_of_the_host_but_for_the_pushed_atom_A": 0.58, "segregation_energy_eV": -0.95}}, {"form": "interstitial, 1.5 Å from the plane", "such_places_per_nm2": 0.93, "r²SCAN": {"nearest_site_of_the_clean_cell_A": 1.36, "guest_to_neighbours_A": {"Al": [1.8, 1.92, 2.0]}, "guest_Voronoi_volume_A3": 13.7, "largest_move_of_the_host_A": 0.55, "segregation_energy_eV": -0.94}}, {"form": "interstitial, 1.5 Å from the plane", "such_places_per_nm2": 0.93, "r²SCAN": {"nearest_site_of_the_clean_cell_A": 1.51, "guest_to_neighbours_A": {"Al": [1.89, 2.0, 2.02, 2.26], "N": [2.53, 2.61, 2.62]}, "guest_Voronoi_volume_A3": 11.7, "largest_move_of_the_host_A": 0.8, "segregation_energy_eV": -0.84}}, {"form": "interstitial, 1.5 Å from the plane", "such_places_per_nm2": 0.93, "r²SCAN": {"nearest_site_of_the_clean_cell_A": 1.48, "guest_to_neighbours_A": {"Al": [1.87, 1.98, 2.05, 2.31], "N": [2.52, 2.59, 2.62]}, "guest_Voronoi_volume_A3": 11.9, "largest_move_of_the_host_A": 0.87, "segregation_energy_eV": -0.81}}, {"form": "interstitial, 1.4 Å from the plane", "such_places_per_nm2": 0.93, "r²SCAN": {"nearest_site_of_the_clean_cell_A": 1.29, "guest_to_neighbours_A": {"Al": [1.87, 1.95, 2.02], "Cu": [2.37, 2.93], "N": [2.51, 2.53, 2.6]}, "guest_Voronoi_volume_A3": 11.5, "largest_move_of_the_host_A": 1.09, "segregation_energy_eV": -0.53}}, {"form": "interstitial, 1.4 Å from the plane", "such_places_per_nm2": 0.93, "r²SCAN": {"nearest_site_of_the_clean_cell_A": 1.93, "guest_to_neighbours_A": {"Al": [1.86, 1.87], "Cu": [2.41, 2.82], "N": [2.56, 2.59, 2.62]}, "guest_Voronoi_volume_A3": 13.2, "largest_move_of_the_host_A": 0.41, "segregation_energy_eV": -0.53}}], "lowest_form": {"segregation_energy_eV": {"r²SCAN": -0.95, "PBEsol": -0.95, "RPBE": -0.83}, "agreement": "The methods agree on the sign. In r²SCAN, PBEsol and RPBE the interface binds the guest. They span 0.12 eV, or 13% of the largest."}, "cohesion": {"method": "The cell is parted between its two materials by 13 Å of vacuum, with a dipole correction, and relaxed. The change in the work of separation is the guest's energy on the faces less that in its lowest form at the interface (Rice and Wang's measure), so a positive one strengthens it and a negative one embrittles it. This is ideal brittle parting, with no plasticity, and it matters only as far as the guest gathers there. r²SCAN relaxed 11 forms on the faces, all but one from the potential. The two materials stay joined at the cell's second interface.", "lab_check": "This sort missed its lab check, of the sign of a guest's effect on adhesion. With the guest in the lowest form that counted on either face, r²SCAN (in some cases r²SCAN+rVV10) had the right sign in 12 of 13 cases where it lowers a measured adhesion, and in 6 of 11 where it raises one (3 of 11 before we found values on oxides' faces unsound, and stopped counting them). With the guest kept on the wire's face those were 9 of 13 and 9 of 11. Most of the measurements are loose, and a bare face can be far more reactive than a real one.", "doubts": ["Some of these results are doubtful; see the notes after them."], "with_the_guest_on_the_face_of_the_wire": {"form": "added, 0.6 Å beyond the outermost plane of the face of CuAl2", "r²SCAN": {"guest_to_neighbours_A": {"Al": [1.84, 1.86]}, "largest_move_of_the_host_A": 0.86, "guest_Bader_charge_e": -1.0, "change_in_work_function_eV": -0.02, "segregation_energy_eV": -1.66}, "change_in_work_of_separation_eV_per_guest": {"r²SCAN": -0.71, "PBEsol": -0.65, "RPBE": -0.83}, "at_this_coverage": {"r²SCAN": {"J_m2": -0.11, "percent_of_the_clean_work": -1.9}}, "agreement": "The methods agree on the sign. In r²SCAN, PBEsol and RPBE it lowers the work of this parting, which isn't the easiest. They span 0.18 eV, or 22% of the largest."}, "with_the_guest_on_the_face_of_the_other_material": {"form": "added, on an atom of Ta that has come out through the N layer of the face of TaN", "r²SCAN": {"guest_to_neighbours_A": {"Ta": [1.87]}, "largest_move_of_the_host_A": 0.06, "guest_Bader_charge_e": -0.66, "change_in_work_function_eV": 1.31, "segregation_energy_eV": -2.36}, "change_in_work_of_separation_eV_per_guest": {"r²SCAN": -1.42, "PBEsol": -1.43, "RPBE": -1.72}, "at_this_coverage": {"r²SCAN": {"J_m2": -0.21, "percent_of_the_clean_work": -3.9}}, "agreement": "The methods agree on the sign. In r²SCAN, PBEsol and RPBE it lowers the work of separation of the interface. They span 0.30 eV, or 17% of the largest."}, "notes_on_the_results": {"doubts": ["Relaxed again without the guest, the host of the form on the TaN ends in another form, 1.47 eV below the clean parted cell in r²SCAN. The guest's energies there count from that host. If it takes that form only once the guest has gone, they're too high by as much.", "In r²SCAN, on the faces, the cell without the guest is magnetic, which may be an artefact.", "The clean CuAl2 parts more easily within itself, so this isn't where the joint would break, and its own atoms may also gain by staying on the other face.", "So its faces are metastable, and the value of a guest that disturbs them is unsure by up to about 1.4 eV."]}}, "structure": {"about": "The lowest form at the interface, relaxed in r²SCAN, in Å, from the guest outwards. The interface is normal to z.", "cell": [[6.001, 6.001, 0.0], [-12.001, 6.001, 0.0], [1.585, -1.301, 23.64]], "atoms": "F 0.00 0.00 0.00; Al -1.23 1.11 0.93; Al -0.40 -1.68 0.96; Al -0.57 -0.47 -1.90; N 0.25 1.60 2.09; N -1.65 -0.50 2.02; N 1.12 -1.36 2.10; Al 2.53 -0.60 -1.35; Cu 0.52 -2.75 -1.13; Cu -2.81 0.36 -1.05; Cu -2.11 -2.20 -0.97; Al -0.74 2.87 -1.30; Al 0.71 3.11 1.00; Al 2.28 -2.40 0.92; Ta -0.05 -0.08 3.45; Al -3.23 -0.95 0.94; Al 2.11 2.22 -1.87; N 3.19 0.72 2.08; Al 0.16 1.52 -3.63; N -2.51 2.31 1.99; N -0.85 -3.30 2.06; Al 1.38 -1.64 -3.51; Al 3.55 2.27 1.02; Al 4.24 -0.44 0.93; Ta 1.92 1.89 3.46; Ta 2.71 -0.88 3.46; Al -2.71 0.29 -3.56; Al -4.04 1.80 0.88; Al -2.08 3.89 0.96; Ta -0.89 2.72 3.51; Al 0.32 -4.46 0.94; Ta -2.07 -2.09 3.50; Ta -2.87 0.71 3.50; Ta 0.73 -2.90 3.51; Al -1.64 -2.69 -3.40; Cu -0.62 -0.62 -4.57; Al -3.56 2.36 -2.09; N -0.50 4.34 2.01; Cu 4.15 -2.35 -0.97; N -3.67 -2.51 2.04; N 3.94 -2.10 2.03; N -4.45 0.28 2.07; N 1.94 -4.08 2.00; Cu 2.40 -3.64 -2.37; Al 3.34 0.33 -3.68; Al 4.65 1.42 -1.24; Cu -4.71 -1.53 -1.00; N 0.32 1.52 4.92; N 1.12 -1.28 4.92; N -1.67 -0.48 4.92; Al -1.68 3.47 -3.67; Cu -2.78 4.57 -1.31; Cu -5.40 1.18 -1.03; Cu 2.31 2.36 -4.58; Al 0.31 -4.56 -3.55; Cu 5.26 -0.59 -2.37; N 3.12 0.71 4.92; N -0.88 -3.28 4.94; Ta 4.74 1.10 3.51; N -2.49 2.31 4.95; Al 1.42 0.39 -5.86; Al -5.99 -0.13 0.89; Al -4.68 -1.59 -3.53; Ta -4.87 -1.29 3.51; Ta -3.68 3.51 3.51; Al 4.35 -2.60 -3.53; Ta 3.53 -3.68 3.50; Al 3.10 -5.30 1.03; N 5.92 -0.10 2.01; Al 5.23 -3.37 0.92; Al -1.60 1.39 -5.93; Al 0.24 -2.72 -5.76; Ta -0.07 -0.09 6.38; Cu -3.66 2.36 -4.67; N -3.28 5.10 2.04; N -5.25 3.08 2.04; Cu 2.36 -3.61 -4.78; Al -2.72 -1.57 -5.71; N -0.48 4.32 4.95; N -3.68 -2.49 4.93; N 3.92 -2.09 4.93; Cu -5.33 3.80 -1.13; N -4.47 0.31 4.94; N 1.93 -4.09 4.94; Ta 5.52 -1.70 3.50; Al 0.33 3.35 -5.93; Ta -5.67 1.50 3.52; Al -5.76 1.41 -3.52; Ta 1.92 1.91 6.37; Ta 2.72 -0.89 6.38; Ta -0.88 2.71 6.41; Al 3.37 -1.61 -5.94; Ta -2.08 -2.09 6.38; Cu -6.62 -0.66 -2.30; Ta 0.73 -2.89 6.39; Ta -2.87 0.71 6.41; Cu -0.59 -0.54 -7.07; Cu 5.33 -0.61 -4.81; Al 7.12 -1.27 1.00; Al -4.69 4.42 -3.53; Al -4.61 0.33 -5.79; Al 7.37 0.36 -1.24; Al 4.26 1.33 -6.05; N -7.25 1.09 2.05; N 5.93 -0.10 4.94; N -3.28 5.11 4.94; Al -2.76 4.44 -5.86; N -5.28 3.11 4.95; Cu 2.31 2.50 -7.19; N 0.32 1.51 7.82; Al -7.82 1.17 -1.23; N 1.12 -1.28 7.82; N -1.67 -0.48 7.82; Ta 4.72 1.11 6.37; Ta -4.88 -1.29 6.41; Al 1.53 -1.49 -7.89; Ta 3.53 -3.70 6.39; Ta -3.68 3.51 6.42; Cu -6.67 -0.60 -4.78; Ta 7.52 0.31 3.51; Cu -3.65 2.22 -7.17; Cu 2.43 -3.68 -7.15; N 3.11 0.71 7.80; Al -1.43 -2.63 -7.89; Ta -7.67 -0.48 3.52; N -0.88 -3.28 7.80; N -2.48 2.32 7.84; Al 0.41 1.35 -8.46; Ta 5.53 -1.70 6.40; Ta -5.67 1.51 6.42; Al -5.69 3.29 -5.85; Al -1.60 3.37 -7.98; N -7.27 1.11 4.95; N -0.48 4.32 7.85; N -3.68 -2.49 7.81; N 3.93 -2.09 7.81; N 1.91 -4.07 7.81; N -4.48 0.32 7.84; Cu 5.40 -0.77 -7.21; Al -2.22 0.52 -8.88; Ta -0.06 -0.11 9.31; Al -4.34 -1.17 -8.16; Al 7.41 0.29 -5.83; Al -8.72 0.30 -3.59; Cu -0.17 -0.97 -9.60; Ta 1.94 1.91 9.28; Ta -2.09 -2.08 9.24; Ta 2.76 -0.90 9.28; Al -7.60 1.43 -5.91; Ta -0.88 2.72 9.31; Ta -2.88 0.69 9.32; Ta 0.69 -2.87 9.33; Cu -6.63 -0.53 -7.18; N 5.92 -0.09 7.81; Al 3.10 1.46 -9.27; Ta 7.53 0.31 6.40; Al 4.24 -2.44 -8.69; Ta -7.68 -0.49 6.43; Al -5.78 1.55 -8.27; Al -4.45 4.42 -8.08; Al 6.32 1.37 -8.01; Cu 2.48 -0.85 -9.99; Cu 2.11 -3.39 -9.57; N 4.73 -4.90 7.85; Ta 4.71 1.12 9.22; Cu -2.52 -1.87 -9.93; Cu -1.15 2.58 -10.10; Ta 3.52 -3.71 9.27; Ta -4.87 -1.27 9.32; Ta -3.67 3.52 9.32; Cu 1.23 3.20 -10.09; Cu -3.90 2.31 -9.70; N 6.72 -2.88 7.85; Cu 4.96 -0.18 -9.60; Al -0.39 -3.46 -10.26; N 0.34 1.51 10.72; N -1.67 -0.53 10.71; N 1.21 -1.26 10.71; Ta 5.49 -1.68 9.30; Ta -5.66 1.50 9.36; N 3.15 0.71 10.65; N -0.97 -3.29 10.63; N -2.45 2.26 10.68; Cu -2.85 4.48 -9.96; N -0.42 4.28 10.66; N 1.91 -4.02 10.61; N -3.65 -2.48 10.67; N -4.46 0.33 10.66; N 3.91 -2.17 10.69; Cu -6.46 -0.71 -9.63; N 8.72 -0.88 7.85; Al 1.63 0.32 11.69; Al -1.32 1.03 11.70; Ta 7.49 0.36 9.28; Al -8.39 0.68 -8.63; Ta -7.67 -0.50 9.38; N 5.85 -0.03 10.65; Al 0.79 3.19 11.71; Al 2.26 -2.53 11.68; Al -3.66 -0.82 -11.82; Cu 1.52 -4.01 -11.81; Al 7.40 0.18 -10.18; N 4.74 -4.84 10.66; Al -5.85 1.27 -11.13; Al 4.71 1.13 11.78; N 6.74 -2.86 10.88; Al 5.09 -3.35 11.74; Al -5.22 3.88 -11.52; Al 7.01 -1.08 11.66; N 8.61 -0.86 10.63; Cu -8.35 0.52 -11.18"}, "notes_on_the_results": {"doubts": ["In a form that counts at the interface, the pushed Al atom lies 4.5 Å from the guest. So they're nearly two separate defects, which may gain more by parting further than was allowed."]}, "run_times": ["relaxations with the learned potential PET-MAD, which propose the guest's sites, 4 runs (96 to 210 atoms): 138 to 736 s each on 16 vCPUs (AMD EPYC, Intel Xeon).", "r²SCAN relaxation, 3 runs (96 to 97 atoms): 118 to 121 s each on 8 vCPUs (AMD EPYC).", "r²SCAN single point, with a search for lower electronic states, in the DFT code, 3 runs (96 to 97 atoms): 535 to 624 s each on 8 vCPUs (AMD EPYC).", "PBEsol stresses of the perfect crystal, for its lattice, in the DFT code (6 atoms): 51 s on 16 vCPUs (AMD EPYC).", "PBEsol single point, with a search for lower electronic states, in the DFT code, 2 runs (96 to 97 atoms): 182 to 199 s each on 8 vCPUs (AMD EPYC).", "RPBE stresses of the perfect crystal, for its lattice, in the DFT code (6 atoms): 49 s on 16 vCPUs (AMD EPYC).", "RPBE single point, with a search for lower electronic states, in the DFT code, 2 runs (96 to 97 atoms): 186 to 209 s each on 8 vCPUs (AMD EPYC).", "r²SCAN relaxation, 14 runs (210 to 211 atoms): 382 to 3,114 s each on 16 vCPUs (AMD EPYC, AMD EPYC 9755, Intel Xeon, Intel Xeon 6975P-C).", "r²SCAN single point, with a search for lower electronic states, in the DFT code, in which at least one calculation stopped for want of memory, 6 runs: 167 to 540 s each on 16 vCPUs (AMD EPYC, AMD EPYC 9755, Intel Xeon).", "r²SCAN single point, with a search for lower electronic states, in the DFT code, 7 runs (210 to 211 atoms): 815 to 2,737 s each on 32 vCPUs (AMD EPYC, Intel Xeon).", "r²SCAN relaxation, 22 runs (210 to 211 atoms): 19 to 59 s each on one H100.", "r²SCAN single point, with a search for lower electronic states, in the DFT code, 4 runs (210 to 211 atoms): 67 to 383 s each on one H100.", "PBEsol single point, with a search for lower electronic states, in the DFT code, 6 runs (210 to 211 atoms): 32 to 96 s each on one H100.", "RPBE single point, with a search for lower electronic states, in the DFT code, 6 runs (210 to 211 atoms): 33 to 97 s each on one H100."]}